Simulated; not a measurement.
{"formula": "Y2Ni2Ag", "space_group": "Cmmm", "property": "Bader charges", "method": {"name": "r²SCAN, with Bader's analysis of the density", "program": "our DFT code", "known_error": "In our tests on over 100 crystals, our DFT code's and VASP's mean charges of an element differed by 0.01 e in the median, and by about 0.3 e at most, in perchlorates, where our DFT code's match a calculation with all the electrons."}, "notes": ["A Bader charge is not an oxidation state: in a salt it's usually smaller, and in an alloy it also counts how the atoms share the space.", "Our own script averages the atoms' charges, and gives any maximum of the density on a bond between two like atoms of a non-metal or metalloid to those atoms.", "Electrons between the atoms, as in an electride, count as an atom's unless the density has a maximum there."], "values": {"mean_charges_e": {"Y": 1.61, "Ni": -1.04, "Ag": -1.14}, "mean_basin_volumes_Å3": {"Y": 16.0, "Ni": 18.5, "Ag": 28.6}}, "structure": {"cell": {"a": 3.86, "b": 13.78, "c": 3.663}, "sites": [["Y", "4i", 0, 0.1338, 0], ["Ni", "4j", 0, 0.2998, 0.5], ["Ag", "2c", 0.5, 0, 0.5]], "relaxed_in": "r²SCAN", "starting_structure": "a calculated one, made by putting other elements into a structure from the Materials Project or the Crystallography Open Database and relaxing it with the learned potential PET-OMat"}, "ground_state": {"method": "r²SCAN", "program": "our DFT code", "energy_above_hull_meV_per_atom": 0, "magnetic_order": "none"}, "run_times": {"this_property": ["Our DFT code, r²SCAN single point with Bader charges (5 atoms, 896 k-points): 29 s on 4 vCPUs (AMD EPYC)."]}}